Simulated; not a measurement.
{"formula": "Hg3SiTe2F6", "space_group": "C2/m", "property": "band gap", "method": {"name": "HSE06, without phonons or spin–orbit coupling, but for the values that name the coupling", "program": "dft", "known_error": "In our tests on 150 semiconductors to which it gave 1 to 4 eV, HSE06 missed the measured gap by 0.3 eV on average, and was up to about 1 eV too narrow in ionic ones."}, "notes": ["HSE06's band edges were sought on its k-mesh, at points where the ground state's bands lie at or near their edges, and where its own levels pointed to a narrower gap. So a place that symmetry doesn't fix is usually taken from those bands, and is only rough.", "The change that spin–orbit coupling makes to the gap is from HSE06 made self-consistent with it.", "Coordinates of k are in the reciprocal axes of the conventional cell."], "structure": {"cell": {"a": 13.143, "b": 7.035, "c": 5.003, "beta": 99.59}, "sites": [["Hg", "2a", 0, 0, 0], ["Hg", "4f", 0.25, 0.25, 0.5], ["Si", "2d", 0, 0.5, 0.5], ["Te", "4i", 0.2041, 0, 0.0985], ["F", "4i", 0.405, 0, 0.6928], ["F", "8j", 0.0643, 0.327, 0.6994]], "relaxed_in": "r²SCAN+rVV10", "starting_structure": "a calculated one from the Alexandria database"}, "values": {"band_gap_eV": 3.06, "gap_type": "indirect", "valence_top_at": "zone-boundary point k = (1, 0, 0)", "conduction_bottom_at": "near k = (0.03, 0.01, 0.1)", "least_direct_gap_eV": 3.35, "least_direct_gap_at": "near k = (0.62, 0, 0.05)", "band_gap_with_spin_orbit_eV": 3.03, "least_direct_gap_with_spin_orbit_eV": 3.28}, "ground_state": {"method": "r²SCAN+rVV10", "program": "dft", "energy_above_hull_meV_per_atom": 0, "band_gap_eV": 2.63, "band_gap_with_spin_orbit_eV": 2.61, "magnetic_order": "none"}, "run_times": {"this_property": ["HSE06 single point with band energies, 2 runs (12 atoms): 18 s (30 k-points, bands at 3 k-points) and 24 s (48 k-points, bands at 7 k-points) on 16 vCPUs (AMD EPYC).", "HSE06+SOC single point with band energies (12 atoms, 30 k-points, bands at 3 k-points): 92 s on 16 vCPUs (AMD EPYC).", "Together these used 36 vCPU-minutes."]}}